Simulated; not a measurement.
{"material": "amorphous SiO₂/largely crystalline HfO₂ with an oxide layer of 50% Cs and 50% Gd", "family": "dipole layers between amorphous silica and largely crystalline hafnia", "design": {"dopant": "Gd", "codopant": "Cs", "share": 50}, "added_cations_1e14_per_cm2": {"Cs": 3.63, "Gd": 3.63}, "method": "Learned potentials made this structure. NEP89 quenched the two films, and PET-MAD relaxed them, and then, with every mass set to 25 u, melted the middle of the stack at 5000 K, held it at 3200 K for 4.5 ps, cooled it to 1400 K in 9 ps and then to 100 K, and relaxed it. r²SCAN in VASP at 420 eV (PAW, Γ point, dipole correction) then relaxed it for up to 12 steps, towards 0.12 eV/Å. Atoms tagged 0 stayed where the potentials put them, and those tagged 2 moved as one body. A threshold shift is the vacuum step of a blank, which is the same stack with a layer of HfO₂, less this stack's. The learned potential is poor for open 4f shells, so it melted Y in place of Gd, and only the DFT relaxation tells the two apart. There Gd is trivalent, with its 4f electrons held in the core, so their levels are left out of the gap. Our DFT code has no PAW file of Eu, Gd or Yb with 4f in the core, so VASP calculated these cells. The undoped ones are our DFT code's.", "check_against_measurements": "This method missed its check: for six elements, differences between mean shifts were 0.32 V off, where 0.25 was allowed and predicting no change gives 0.44. That supports a large change's direction, and not its size. The other quantities are unchecked. No measured shift was compared for Cs. Measured with Gd alone, in other stacks: about −0.35 V from a cap of unknown dose, though +0.11 V without the gate's silicon overlayer (Caraveo-Frescas et al., Applied Physics Letters, 2012).", "limits": "There is no silicon channel, gate metal or fixed charge, and the layer was put at the interface by hand. The potentials have no explicit long-range electrostatics. PET-MAD's energies favour large dipoles more than r²SCAN's do, so it probably exaggerates differences between layers. The slab's free faces can set its gap. The melt's height is fixed by an assumed volume for each oxide, which the added thickness mostly repeats.", "note": "This is one small glass. Its step scatters from glass to glass by 0.6 to 1.2 V, depending on the layer, so only the mean of many is a prediction. A state's shares are of its weight inside VASP's PAW spheres, and another division would give other shares.", "zero_of_the_shifts": "The blank only adds HfO₂ to HfO₂, which should shift nothing, yet its vacuum step lies 0.26 ± 0.05 V from that of the stack with no layer, for an unknown cause. So the zero of these shifts is unsure by about that much, and those from the blank were mostly more negative than the measured ones.", "threshold_shift_of_all_cells_V": {"mean": -1.103, "standard_error": 0.09, "cells": 126, "mean_from_the_stack_with_no_layer": -0.842}, "r2SCAN": {"vacuum_step_hafnia_less_silica_eV": -0.165, "slab_gap_eV": 4.164, "highest_filled_state_shares": {"O": 0.95, "Si": 0.0, "Hf": 0.05, "Gd": 0.0, "Cs": 0.0}, "lowest_empty_state_shares": {"O": 0.4, "Si": 0.19, "Hf": 0.15, "Gd": 0.24, "Cs": 0.02}, "threshold_shift_V": -1.258, "largest_force_left_eV_per_angstrom": 0.211, "dopants": {"Cs": {"effective_coordination_number": 5.87, "oxygen_bond_angstrom": 3.105, "share_of_its_oxygens_on_Si": 0.57, "share_of_its_oxygens_on_Hf": 0.48}, "Gd": {"effective_coordination_number": 5.16, "oxygen_bond_angstrom": 2.264, "share_of_its_oxygens_on_Si": 0.71, "share_of_its_oxygens_on_Hf": 0.29}}, "Si_O_Si_bridges": 42, "oxygens_on_one_Si": 12, "O_O_bonds": 0}, "structure_from_the_learned_potentials": {"cell_angstrom": [10.5, 10.5, 30.0], "elements": "O O Si O O O O O O Si Si O Si Si Si O O O Si O O O Si O O O Si Si O O Si O O O Si O Si O O Si O O O O O Si O Si O Si Si O O Si Si Si O O O O O Si O O O O Si Si O O O O Hf Hf O Hf O O Hf O Hf O O Hf Hf O Hf O Hf O O O O O O Hf O O O O O Hf O Hf O O Hf Hf O O Hf O O O O O O O O O Hf O O O O Hf O O Hf Hf Hf O O Hf O Hf Hf O O O O O Hf O O Gd O Cs Cs O Gd O Cs O O Gd Gd Cs O O", "tags": "1000010001111101010001000001111010010001110111011001110010010001001010101112121211112221212222111111221111212121222121221211221211112222222211221111111111111111", "positions_angstrom": [[4.096, 4.651, 13.481], [2.27, 1.735, 8.47], [4.449, 5.534, 6.272], [8.019, 7.15, 5.28], [8.524, 3.012, 6.504], [0.819, 4.242, 10.396], [5.318, 6.712, 5.532], [0.569, 9.319, 8.72], [6.514, 10.289, 7.77], [2.872, 0.804, 9.697], [1.684, 7.28, 11.816], [5.959, 8.713, 9.936], [8.113, 2.306, 12.396], [1.06, 10.184, 12.008], [6.81, 8.898, 8.588], [8.817, 1.592, 13.618], [5.598, 1.404, 5.907], [8.373, 8.968, 9.24], [6.651, 0.181, 6.172], [6.735, 7.722, 7.478], [9.37, 0.597, 7.924], [1.691, 0.576, 10.785], [8.494, 4.187, 7.617], [1.124, 5.967, 8.395], [9.398, 8.479, 6.971], [2.342, 7.92, 7.249], [1.857, 1.486, 6.882], [9.758, 3.721, 10.251], [4.148, 1.509, 10.456], [1.353, 6.578, 13.222], [8.179, 5.237, 12.206], [7.057, 4.287, 8.317], [2.619, 2.996, 15.072], [2.818, 5.676, 6.178], [5.484, 4.293, 8.662], [9.255, 6.169, 13.101], [4.62, 2.615, 6.405], [8.17, 0.663, 5.735], [8.886, 5.684, 7.201], [5.716, 8.898, 11.616], [2.063, 8.807, 11.991], [7.198, 8.985, 12.248], [1.88, 10.378, 6.65], [4.722, 7.772, 12.128], [9.193, 2.484, 11.114], [1.255, 5.734, 9.978], [4.791, 5.529, 7.868], [0.182, 5.572, 13.818], [4.977, 10.28, 12.041], [1.972, 9.331, 7.884], [1.638, 6.504, 6.929], [8.907, 5.027, 10.754], [7.741, 3.862, 12.888], [4.047, 3.261, 14.285], [9.27, 1.555, 6.6], [6.573, 7.714, 5.858], [0.398, 6.948, 10.765], [0.367, 1.914, 6.323], [4.869, 4.063, 5.673], [5.21, 4.383, 10.202], [4.868, 2.918, 8.006], [9.285, 6.987, 6.318], [3.149, 9.836, 8.876], [7.024, 6.271, 11.904], [9.59, 3.572, 8.645], [6.321, 9.27, 5.385], [5.071, 1.379, 11.841], [9.541, 9.507, 8.227], [10.109, 9.507, 11.757], [3.066, 2.214, 6.085], [2.612, 6.241, 10.838], [0.346, 6.641, 5.927], [3.182, 1.799, 19.353], [8.26, 4.299, 20.581], [10.16, 3.3, 19.91], [3.17, 0.73, 23.183], [6.73, 3.137, 20.226], [8.42, 9.822, 22.704], [4.993, 9.898, 20.518], [6.668, 7.417, 24.717], [0.996, 6.724, 16.951], [9.353, 0.255, 18.624], [1.896, 8.592, 19.06], [8.603, 10.036, 20.46], [10.169, 5.978, 23.194], [3.166, 4.604, 24.668], [8.423, 3.313, 24.29], [4.552, 0.364, 18.893], [4.921, 8.565, 24.288], [7.819, 8.358, 19.783], [1.421, 7.094, 22.902], [4.918, 1.848, 22.897], [4.92, 7.096, 22.899], [3.167, 9.854, 24.651], [1.144, 5.875, 18.956], [9.31, 7.08, 19.584], [4.595, 2.99, 18.636], [1.456, 0.607, 19.026], [10.276, 0.598, 21.132], [10.218, 8.609, 20.657], [10.168, 7.416, 24.717], [3.17, 5.977, 23.194], [3.181, 0.364, 21.06], [1.278, 4.528, 20.487], [6.767, 0.288, 20.976], [1.334, 8.525, 16.259], [6.669, 5.98, 23.191], [0.043, 2.153, 18.135], [10.173, 2.163, 24.711], [3.05, 3.294, 20.721], [8.42, 8.568, 24.289], [2.925, 6.304, 17.131], [8.425, 4.572, 22.711], [1.424, 1.848, 22.892], [1.415, 9.819, 22.704], [10.092, 5.726, 21.094], [6.672, 9.86, 24.66], [4.645, 5.478, 18.886], [4.925, 9.82, 22.705], [10.174, 4.606, 24.668], [1.312, 9.827, 20.658], [3.17, 2.16, 24.717], [6.648, 5.544, 21.114], [8.411, 5.414, 18.974], [4.915, 4.57, 22.712], [4.919, 3.313, 24.292], [4.544, 8.118, 19.996], [6.67, 4.606, 24.662], [3.233, 6.874, 19.241], [5.072, 4.278, 20.416], [0.569, 9.658, 17.707], [2.936, 5.899, 20.983], [8.418, 7.097, 22.9], [10.172, 0.728, 23.184], [6.67, 2.166, 24.713], [1.42, 8.563, 24.289], [6.67, 0.731, 23.186], [3.172, 7.414, 24.72], [10.169, 9.858, 24.659], [8.421, 1.848, 22.898], [0.567, 0.737, 16.537], [9.934, 7.832, 17.826], [1.422, 3.312, 24.29], [1.42, 4.568, 22.709], [0.251, 4.04, 13.494], [0.441, 2.19, 14.672], [9.794, 3.018, 16.622], [3.547, 9.578, 14.646], [7.671, 5.024, 16.097], [4.42, 2.056, 13.175], [3.614, 4.136, 17.07], [6.669, 1.774, 11.768], [6.712, 1.517, 17.381], [5.065, 3.381, 15.575], [0.097, 5.906, 15.401], [4.822, 5.676, 11.814], [8.758, 7.963, 11.316], [8.989, 9.436, 14.641], [1.912, 3.041, 18.205], [1.143, 0.451, 13.404]]}, "structure_after_r2SCAN": {"cell_angstrom": [10.5, 10.5, 30.0], "elements": "O O Si O O O O O O Si Si O Si Si Si O O O Si O O O Si O O O Si Si O O Si O O O Si O Si O O Si O O O O O Si O Si O Si Si O O Si Si Si O O O O O Si O O O O Si Si O O O O Hf Hf O Hf O O Hf O Hf O O Hf Hf O Hf O Hf O O O O O O Hf O O O O O Hf O Hf O O Hf Hf O O Hf O O O O O O O O O Hf O O O O Hf O O Hf Hf Hf O O Hf O Hf Hf O O O O O Hf O O Gd O Cs Cs O Gd O Cs O O Gd Gd Cs O O", "tags": "1000010001111101010001000001111010010001110111011001110010010001001010101112121211112221212222111111221111212121222121221211221211112222222211221111111111111111", "positions_angstrom": [[3.956, 4.649, 13.476], [2.27, 1.735, 8.47], [4.449, 5.534, 6.272], [8.019, 7.15, 5.28], [8.524, 3.012, 6.504], [0.824, 4.21, 10.377], [5.318, 6.712, 5.532], [0.569, 9.319, 8.72], [6.514, 10.289, 7.77], [2.857, 0.791, 9.679], [1.659, 7.248, 11.787], [5.958, 8.684, 9.929], [8.059, 2.255, 12.297], [1.032, 10.136, 11.958], [6.81, 8.898, 8.588], [8.722, 1.52, 13.528], [5.598, 1.404, 5.907], [8.365, 8.967, 9.217], [6.651, 0.181, 6.172], [6.735, 7.722, 7.478], [9.37, 0.597, 7.924], [1.684, 0.554, 10.765], [8.494, 4.187, 7.617], [1.124, 5.967, 8.395], [9.398, 8.479, 6.971], [2.342, 7.92, 7.249], [1.857, 1.486, 6.882], [9.76, 3.7, 10.249], [4.154, 1.496, 10.351], [1.31, 6.493, 13.159], [8.138, 5.194, 12.166], [7.057, 4.287, 8.317], [2.521, 2.866, 14.907], [2.818, 5.676, 6.178], [5.484, 4.293, 8.662], [9.213, 6.103, 13.079], [4.62, 2.615, 6.405], [8.17, 0.663, 5.735], [8.886, 5.684, 7.201], [5.674, 8.89, 11.609], [2.034, 8.772, 11.961], [7.15, 8.976, 12.248], [1.88, 10.378, 6.65], [4.674, 7.775, 12.125], [9.16, 2.44, 11.046], [1.249, 5.705, 9.968], [4.791, 5.529, 7.868], [0.156, 5.428, 13.678], [4.936, 10.279, 11.98], [1.972, 9.331, 7.884], [1.638, 6.504, 6.929], [8.89, 5.005, 10.724], [7.661, 3.806, 12.789], [3.943, 3.19, 14.149], [9.27, 1.555, 6.6], [6.573, 7.714, 5.858], [0.379, 6.916, 10.731], [0.367, 1.914, 6.323], [4.869, 4.063, 5.673], [5.214, 4.344, 10.203], [4.868, 2.918, 8.006], [9.285, 6.987, 6.318], [3.149, 9.836, 8.876], [6.991, 6.245, 11.885], [9.59, 3.572, 8.645], [6.321, 9.27, 5.385], [5.055, 1.367, 11.721], [9.541, 9.507, 8.227], [10.082, 9.482, 11.663], [3.066, 2.214, 6.085], [2.604, 6.226, 10.804], [0.346, 6.641, 5.927], [3.061, 1.486, 19.122], [8.173, 3.972, 20.278], [10.017, 2.961, 19.7], [3.064, 0.331, 22.857], [6.663, 2.806, 19.865], [8.314, 9.423, 22.378], [4.885, 9.585, 20.205], [6.563, 7.018, 24.392], [0.982, 6.554, 16.727], [9.256, -0.05, 18.331], [1.803, 8.289, 18.732], [8.498, 9.646, 20.157], [10.064, 5.579, 22.868], [3.06, 4.204, 24.342], [8.317, 2.914, 23.965], [4.405, 0.037, 18.588], [4.815, 8.166, 23.963], [7.78, 7.992, 19.415], [1.315, 6.695, 22.576], [4.813, 1.449, 22.572], [4.814, 6.697, 22.574], [3.062, 9.455, 24.325], [1.036, 5.604, 18.659], [9.293, 6.73, 19.259], [4.467, 2.663, 18.396], [1.344, 0.318, 18.773], [10.165, 0.218, 20.818], [10.14, 8.256, 20.347], [10.062, 7.017, 24.391], [3.064, 5.578, 22.869], [3.071, 0.011, 20.756], [1.204, 4.178, 20.148], [6.671, -0.081, 20.648], [1.239, 8.339, 15.956], [6.563, 5.581, 22.866], [-0.103, 1.856, 17.959], [10.068, 1.764, 24.385], [2.981, 2.934, 20.506], [8.314, 8.168, 23.963], [2.912, 6.172, 16.921], [8.319, 4.173, 22.386], [1.318, 1.448, 22.566], [1.31, 9.42, 22.378], [10.009, 5.37, 20.775], [6.566, 9.46, 24.335], [4.529, 5.155, 18.657], [4.819, 9.421, 22.379], [10.069, 4.207, 24.343], [1.201, 9.488, 20.361], [3.064, 1.761, 24.392], [6.539, 5.173, 20.809], [8.338, 5.101, 18.681], [4.81, 4.171, 22.386], [4.813, 2.914, 23.967], [4.469, 7.807, 19.704], [6.564, 4.207, 24.337], [3.151, 6.587, 18.989], [4.995, 3.918, 20.149], [0.48, 9.426, 17.428], [2.803, 5.551, 20.685], [8.313, 6.698, 22.574], [10.066, 0.329, 22.859], [6.564, 1.767, 24.388], [1.314, 8.164, 23.963], [6.564, 0.332, 22.86], [3.066, 7.015, 24.394], [10.063, 9.458, 24.334], [8.315, 1.448, 22.572], [0.541, 0.56, 16.338], [9.872, 7.578, 17.525], [1.317, 2.913, 23.964], [1.314, 4.169, 22.383], [0.184, 3.933, 13.189], [0.334, 2.116, 14.555], [9.621, 2.757, 16.485], [3.475, 9.68, 14.691], [7.548, 4.863, 15.914], [4.354, 2.08, 12.99], [3.52, 3.942, 16.911], [6.645, 1.735, 11.622], [6.621, 1.285, 17.124], [4.993, 3.194, 15.407], [0.128, 5.557, 15.285], [4.778, 5.656, 11.82], [8.703, 7.921, 11.285], [8.857, 9.381, 14.598], [1.746, 2.84, 18.142], [1.096, 0.378, 13.357]]}, "run_times": ["melt and quench of 2 cells with the learned potential PET-MAD, 64 runs (160 atoms): 2,176 to 5,678 s each on 4 vCPUs (AMD EPYC, Intel Xeon).", "r²SCAN relaxation in VASP, 126 runs (160 atoms): 1,190 to 7,216 s each on 16 vCPUs (AMD EPYC, Intel Xeon).", "HSE06 single point in VASP, 4 runs (160 atoms): 1,273 to 1,780 s each on 16 vCPUs (AMD EPYC, Intel Xeon)."]}